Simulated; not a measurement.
{"formula": "Rb2NaP", "space_group": "P6_3/mmc", "property": "refractive index and optical absorption", "method": {"name": "r²SCAN+rVV10 by independent particles, moved to HSE06's gap, without excitons, local fields, phonons or spin–orbit coupling", "program": "dft", "known_error": "In our tests on 54 crystals with direct gaps over 1.2 eV, it missed the refractive index measured below the gap by 3% on average, while Abbe numbers were about a quarter too high, and absorption near the edge was often only half the measured."}, "caution": "The crystal's structure or ground state is in some doubt; see the notes after the results.", "structure": {"cell": {"a": 5.275, "c": 10.976}, "sites": [["Rb", "4f", "1/3", "2/3", 0.5868], ["Na", "2b", 0, 0, 0.25], ["P", "2c", "1/3", "2/3", 0.25]], "relaxed_in": "r²SCAN+rVV10", "starting_structure": "a calculated one, made by putting other elements into a structure from the Materials Project or the Crystallography Open Database and relaxing it with the learned potential PET-OMat"}, "values": {"refractive_index_at_long_wavelengths": 2.49, "electronic_permittivity": 6.19, "refractive_index_at_589_nm": 3.3, "refractive_index_at_589_nm_by_polarisation": {"across c": 3.39, "along c": 3.13}, "birefringence_at_long_wavelengths": 0.041, "birefringence_at_589_nm": 0.261, "abbe_number": null, "onset_of_direct_absorption_at_1_per_μm_eV": 1.16, "onset_above_band_gap_eV": 0.26, "onset_of_direct_absorption_at_10_per_μm_eV": 2.08, "direct_absorption_at_589_nm_per_μm": 11, "efficiency_of_an_ideal_solar_cell_0.5_μm_thick_by_direct_absorption_percent": 23.4}, "ground_state": {"method": "r²SCAN+rVV10", "program": "dft", "energy_above_hull_meV_per_atom": 0, "magnetic_order": "none"}, "notes_on_the_results": {"notes": ["Every transition is moved up by 0.25 eV, which makes the least direct gap 0.90 eV, as in HSE06. That is also its band gap.", "The transition across r²SCAN+rVV10's least direct gap, at Γ, is forbidden or nearly so: its Kane energy 2|p|²/m is under 0.01 eV. The first transition at that point whose mean Kane energy is 1 eV or more lies 0.23 eV higher.", "Some polarisation reaches 1 per μm at 1.14 eV, and at 1.31 eV all of them do, a spread of 0.17 eV. By axis, it is first reached at 1.14 eV across c and 1.31 eV along c.", "Up to 8 eV, the mean ε₂, smoothed by 0.1 eV, has peaks of 9.1 at 2.5 eV, 7.8 at 4.0 eV and 6.8 at 4.8 eV.", "Light of 589 nm lies above the direct gap, so the index there is the real part of a complex one, which we haven't tested and which can change fast with the wavelength. The mean index doesn't rise from 656 nm to 486, where it is 2.91 and 2.62, so it has no Abbe number.", "Sunlight (AM1.5G) offers 52.1 mA/cm² above the band gap of 0.90 eV, of which a film 500 nm thick on a mirror, with no reflection at its front, absorbs 41.7. With only the radiative loss of a perfect absorber with that gap, a film's efficiency would be 23.4%.", "The onsets share the error of HSE06's gap. In our tests on 27 semiconductors to which it gave under 1 eV, HSE06 missed the measured gap by 0.2 eV on average.", "The remaining notes are on the crystal's structure and ground state.", "At its size, the gap in r²SCAN+rVV10 is typically 20 to 40% too narrow, by our tests, and can be under half the real one."]}, "run_times": {"this_property": ["HSE06 single point with band energies (8 atoms, 75 k-points, bands at 6 k-points): 23 s on 16 vCPUs (AMD EPYC).", "r²SCAN+rVV10 single point with independent-particle optics (8 atoms, 196 k-points, 78 bands, k·p interpolation between the k-points): 21 s on 4 vCPUs (AMD EPYC).", "r²SCAN+rVV10 single point with independent-particle optics (8 atoms, 196 k-points, 1 k-point for the optics, 14 empty bands): 12 s on 4 vCPUs (AMD EPYC).", "Together these used 8.3 vCPU-minutes."]}}